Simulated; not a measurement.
{"formula": "SrAg2SnSe2S2", "space_group": "C2", "property": "orbital make-up of the electronic states", "method": {"name": "r²SCAN+rVV10, with Löwdin's projections of the states", "program": "our DFT code", "known_error": "In our tests on 61 crystals, our DFT code and VASP agreed within 0.05 eV on a centre and 1 point on a share nine times in ten, but another choice of orbitals often changes a share by 10 to 60% of itself, and typically moves a centre by 0.1 eV, or by 0.3 for an early metal's d and 0.7 for a metal's p."}, "notes": ["Our DFT code projects the states on free atoms' orbitals, made orthogonal by Löwdin's method, and our own script averages over energy, so counts and shares are approximate.", "A shell's centre is the mean energy of the middle 80% of its filled states, over all its element's atoms, and its marks are the means around their 10% and 90% points. Its count includes its share of the bonds, so a formally empty shell has one too.", "The shares of the highest filled and the lowest empty state are means over any states that are degenerate with them. Those within 0.3 eV can differ, since a flatter band nearby can outweigh that state.", "The empty d shell of Sr is projected on for the shares, and not for the counts.", "The d shell of Sr is wide enough to take in part of the neighbours' states, so its weight in the filled states can be too high.", "These states are calculated without spin–orbit coupling, which would split Se 4p and Sn 5p.", "The remaining notes are on the crystal's structure and ground state.", "r²SCAN+rVV10 puts Cu's and Ag's filled d levels too high, so such a compound's gap is typically 0.6 to 1.1 eV too narrow, and can close."], "caution": "Some of these results are doubtful; see the notes after them.", "structure": {"cell": {"a": 10.554, "b": 7.187, "c": 7.034, "beta": 131.59}, "sites": [["Ag", "4c", 0.1876, 0, 0.1737], ["Sr", "2a", 0, 0.4975, 0], ["Sn", "2b", 0, 0.0155, 0.5], ["Se", "4c", 0.1779, 0.803, 0.4721], ["S", "4c", 0.1775, 0.2027, 0.8786]], "relaxed_in": "r²SCAN+rVV10", "starting_structure": "a calculated one from the Open Quantum Materials Database"}, "values": {"filled_shells": {"Ag 4d": {"electrons_per_atom": 9.8, "centre_eV": -4.48, "lower_mark_eV": -5.7, "upper_mark_eV": -2.9}, "Sn 5s": {"electrons_per_atom": 1.2, "centre_eV": -9.73, "lower_mark_eV": -14.8, "upper_mark_eV": -6.7}, "Sn 5p": {"electrons_per_atom": 2.0, "centre_eV": null, "lower_mark_eV": null, "upper_mark_eV": -3.3}, "Se 4p": {"electrons_per_atom": 4.8, "centre_eV": -3.65, "lower_mark_eV": -6.1, "upper_mark_eV": -1.8}, "S 3p": {"electrons_per_atom": 4.9, "centre_eV": -3.99, "lower_mark_eV": -6.4, "upper_mark_eV": -2.0}}, "shares_within_0.3_eV_of_the_valence_band_top_percent": {"Se 4p": 38, "S 3p": 29, "Ag 4d": 27, "Sn 5p": 1, "the rest": 4}, "shares_within_0.3_eV_of_the_conduction_band_bottom_percent": {"Se 4p": 17, "Sn 5s": 15, "S 3p": 14, "Ag 4d": 5, "Sr 4d": 2, "the rest": 47}, "shares_of_the_highest_filled_state_percent": {"Se 4p": 40, "S 3p": 31, "Ag 4d": 27, "the rest": 3}, "shares_of_the_lowest_empty_state_percent": {"Se 4p": 14, "Sn 5s": 13, "S 3p": 11, "Ag 4d": 6, "Sr 4d": 2, "the rest": 55}}, "ground_state": {"method": "r²SCAN+rVV10", "program": "our DFT code", "energy_above_hull_meV_per_atom": 25, "magnetic_order": "none"}, "notes_on_the_results": {"notes": ["Part of Sn 5p lies far down, among the s bands, which pull its lower mark down to −13.9 eV, and can pull its centre too, which comes out at −7.06 eV, so neither is given as a value.", "Energies are from the valence-band top, and states are counted down to −12 eV, or −17 for Sn 5s, Sn 5p, Se 4p and S 3p. A shell may have gaps between its marks, so its centre is a mean and needn't be a level. Weight in a distant band can pull a mark far out, and the centre too.", "The rest of the states lies in shells that aren't named, such as most elements' outer s, or in no orbital, as between the atoms. At the conduction-band bottom it is so large that the named shells are a poor description. Most metals' empty p shells aren't projected on, so their neighbours' counts and shares take in part of that weight."]}, "run_times": {"this_property": ["Our DFT code, r²SCAN+rVV10 single point with density of states, 2 runs (8 atoms, 6×6×6 k-mesh, 11×11×11 k-mesh for the density of states): 56 to 59 s each on 16 vCPUs (AMD EPYC).", "Of these, the runs added for the analysis of the shells (methods run: r²SCAN+rVV10) used 15 vCPU-minutes.", "Of these, the runs added for the analysis of the band edges (methods run: r²SCAN+rVV10) used 16 vCPU-minutes.", "A calculation may also rest on runs that weren't added for it."]}}